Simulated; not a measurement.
{"formula": "Y3Si2", "space_group": "Immm", "property": "plasma frequency and Fermi velocity", "method": {"name": "r²SCAN", "program": "The DFT code and BoltzTraP2 26.3.1", "known_error": "In our tests on 28 metals, its plasma frequencies missed the measured ones by 13% in the median and were mostly too high, most of all in the magnets Fe and FeSn, at 1.7 and 2.6 times the measured."}, "notes": ["BoltzTraP2 interpolated the bands from 749 irreducible k-points. The sums over the Fermi surface are at 300 K, without spin–orbit coupling. The plasma frequency is Drude's, unscreened. All electrons are taken to have one mean free path λ, which isn't calculated. Correlations that make electrons heavier are left out.", "These are the figures of the magnetic order that is given, and can change much with that order."], "caution": "The crystal's structure or ground state is in some doubt; see the notes after the results.", "structure": {"cell": {"a": 4.319, "b": 6.256, "c": 8.892}, "sites": [["Y", "2a", 0, 0, 0], ["Y", "4j", 0.5, 0, 0.3015], ["Si", "4h", 0, 0.1969, 0.5]], "relaxed_in": "r²SCAN", "starting_structure": "a calculated one from the Alexandria database"}, "values": {"plasma_frequency_eV": 2.4, "rms_fermi_velocity_1e5_m_per_s": 2.95, "resistivity_times_mean_free_path_1e-16_ohm_m2": 27.8, "lowest_plasma_frequency_eV": 1.84, "highest_plasma_frequency_eV": 2.77, "resistivity_times_mean_free_path_along_best_axis_1e-16_ohm_m2": 23.6, "resistivity_times_mean_free_path_along_worst_axis_1e-16_ohm_m2": 42.6, "spin_polarisation_of_current_percent": 21}, "ground_state": {"method": "r²SCAN", "program": "dft", "energy_above_hull_meV_per_atom": 110, "magnetic_order": "ferromagnetic", "kind_of_order_is_decided_in_this_method": false}, "notes_on_the_results": {"notes": ["The plasma frequency is 2.77 eV along b, 2.48 along c and 1.84 along a, with a root mean square of 2.40.", "The resistivity times λ is 23.6 × 10⁻¹⁶ Ω m² along b, 23.9 along c and 42.6 along a, with a harmonic mean of 27.8.", "The mean plasma frequency is 1.87 eV for the majority spin and 1.50 eV for the minority spin, which add in squares. In these sums the two spins have 0.40 and 0.21 states per eV and atom, with root-mean-square velocities of 2.83 and 3.17 × 10⁵ m/s. With one relaxation time, the current's spin polarisation is 21%, in favour of the majority spin.", "The remaining notes are on the crystal's structure and ground state.", "Another structure of this formula, one built by analogy with a form of Ce₃Si₂, in space group P4/mbm, lies 81 meV per atom below the crystal.", "The magnetic order is undecided, since the lowest states are too close to rank with confidence. DFT often gives a metal weak moments that the real one lacks, so this one's may not be real."]}, "run_times": {"this_property": ["r²SCAN single point with band energies, 5 runs (5 atoms, 768 k-points, spin-polarised): from 12 s (bands at 283 k-points) to 21 s (bands at 320 k-points) on 16 vCPUs (AMD EPYC), summing to 87 s.", "BoltzTraP2, band interpolation and Boltzmann transport, 3 runs (5 atoms, 7 bands): from 5 s (112 irreducible k-points) to 6 s (749 irreducible k-points) on 4 vCPUs (AMD EPYC), summing to 16 s.", "Together these used 24 vCPU-minutes."]}}